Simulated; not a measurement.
{"formula": "Sr2SnMoO6", "space_group": "P2_1/c", "property": "core-level shift in X-ray photoemission", "of": {"line": "Sr 3d", "reference": "strontium, in space group 225"}, "method": {"name": "r²SCAN without spin–orbit coupling, with a core electron taken out of one atom in a supercell of 80 atoms, and the valence electrons relaxed (ΔSCF). Our own script subtracts the reference crystal's result", "program": "VASP 6.6.1", "known_error": "Our only tests on magnets were ten lines of Fe, Co, Ni, NiO, Co₃Sn₂S₂, CuBi₂O₄ and VN (to which r²SCAN gives moments), of which divalent Cu's lay 1.5 eV below the measured one, and the others from 0.7 below to 0.4 above, while in ionic oxides without moments most lines were about 1 eV too high."}, "notes": ["Counted from the valence band's top, as the known error's measurements of such crystals are too, a shift tells as much of that top as of the atom's charge. Counted from the Fermi level, as most spectra are, the line would lie higher by up to that top's real distance from the conduction band. The top is r²SCAN's, whose error differs between kinds of state, so a small shift between two crystals with unlike tops may be the functional's.", "A positive shift is a higher binding energy than the reference's. The initial-state part is from the level's depth in the ground state, and the screening part is positive where the hole is screened less well than in the reference. Satellites, vibrations and surfaces are left out.", "The level's depth is from the crystal's own cell, and the screening part from two runs of the supercell with the same settings, with the hole and without. There the hole's atom is a species of its own, and the others may have softer PAW files.", "The reference was calculated at its measured structure.", "The remaining notes are on the crystal's structure and ground state.", "r²SCAN can choose the wrong magnetic order, or give one to a crystal that really has none."], "caution": "Some of these results are doubtful; see the notes after them.", "values": {"binding_energy_from_the_valence_band_top_eV": 133.32, "binding_energy_shift_eV": -0.88, "initial_state_part_eV": -2.02, "screening_part_eV": 1.14, "counted_from": "the valence band's top", "reference_counted_from": "the Fermi level"}, "structure": {"cell": {"a": 5.68, "b": 5.662, "c": 9.911, "beta": 124.86}, "sites": [["Sr", "4e", 0.2544, 0.0223, 0.7501], ["Sn", "2a", 0, 0, 0], ["Mo", "2d", 0.5, 0, 0.5], ["O", "4e", 0.1793, 0.0136, 0.2466], ["O", "4e", 0.2651, 0.7207, 0.037], ["O", "4e", 0.3166, 0.2264, 0.0352]], "relaxed_in": "r²SCAN", "starting_structure": "a calculated one from the Alexandria database"}, "ground_state": {"method": "r²SCAN", "program": "our DFT code", "energy_above_hull_meV_per_atom": 83, "magnetic_order": "ferromagnetic", "kind_of_order_is_decided_in_this_method": false}, "notes_on_the_results": {"notes": ["The spins were started in the crystal's ferromagnetic order. The reference, strontium, is calculated with no moments allowed, so any shift includes what the moments themselves do.", "The permittivity couldn't be calculated, so the supercell is left charged, with no correction for that. The energies may be too low by 0.1 to 0.3 eV.", "The remaining notes are on the crystal's structure and ground state.", "The magnetic order is undecided, since the lowest states are too close to rank with confidence.", "The gap depends on the order: in r²SCAN and on the same k-points, another state, with opposed spins and no net moment, has a gap of 0.39 eV.", "Without a U, the gap in r²SCAN of a compound with moments on an open d shell can be several times too narrow."]}, "run_times": {"this_property": ["VASP, r²SCAN ground state with its core levels, 2 runs: 19 s (1 atom, 16×16×16 k-mesh) and 27 min (20 atoms, 360 k-points, spin-polarised) on 16 vCPUs (AMD EPYC).", "VASP, r²SCAN ΔSCF core-level binding energy from a ground state and a core-hole run, 2 runs: 13 min (27 atoms, 16 k-points) and 43 min (80 atoms, 2×2×2 k-mesh, spin-polarised) on 16 vCPUs.", "Together these used 22 vCPU-hours.", "Its runs, timed or not, include those on its reference."]}}